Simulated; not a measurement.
{"property": "adsorption energy", "adsorbate": "C2H4", "adsorbate_name": "ethylene", "adsorbate_formula": "C2H4", "surface": "Ru(0001), with a quarter layer of O in hcp hollows (2×2)", "series": ["Adsorption of the C2 hydrocarbons on Ru(0001), with a quarter layer of O in hcp hollows (2×2), changing the order of the C–C bond", "Adsorption of C2H4 on metals with adsorbed O, changing the metal, with its usual cover of O", "Adsorption of C2H4 on the metals, nitrides and oxides that meet in selective deposition, changing the surface", "Adsorption of C2H4 on Ru(0001), changing how the surface is ended"], "definition": "The energy of the slab with one adsorbate, less those of the relaxed clean slab and the free adsorbate, so that a negative one means binding. It has no zero-point, thermal or spin–orbit term.", "method": "Plane-wave PAW DFT, with a dipole correction and Gaussian smearing of 0.2 eV, extrapolated to none. r²SCAN+rVV10 relaxed the slabs at a cutoff of 570 eV with a shifted 2×2 mesh, and their energies are single points with a shifted 3×3 mesh. rev-vdW-DF2, vdW-DF2 and RPBE each relaxed the lowest structure and its references again, with no search of its own (so a looser form may be lower in it) and with the slab scaled to its own lattice, at 510 eV (570 for vdW-DF2). The free adsorbate is in a box, at Γ with 0.01 eV of smearing. The DFT code's cutoffs are the middle of a smooth edge, and its single points have its search for lower electronic states. The slab's runs have no spin.", "slab": "The slab was cut from the bulk crystal, with 4 atomic layers. The lowest 2 are held at the bulk's places. Its cell has 64 Ru and 4 O, and one adsorbate on one side, which is 0.99 per nm².", "search": "The learned potential PET-MAD with D3 and another learned potential proposed poses from 208 starts and 48 further moves. DFT took a few steps in 10 trials, and went on to relax 5. The search was for the whole molecule, and didn't look for its reactions, whose products may lie much lower. Starts were put in contact, so a barrier may lie between the gas and a structure here.", "known_errors": "This sort of face wasn't checked against measurements. On others r²SCAN+rVV10 mostly bound small adsorbates too strongly, with mean errors of 23% for atoms, radicals and CO on bare metals, 31% for other molecules there and 41% on bare conducting compounds. Against the RPA on its own structures, on Cu, Ru, Mo and TiN, r²SCAN+rVV10 bound molecules more strongly by 0.42 eV on average (44%, in 38 cases), and atoms and radicals by 0.45 eV (12%, in 17). rev-vdW-DF2 did so by 21% and 13%. In 70 random cases, two searches that were at least as thorough as this one differed by over 0.05 eV in five (by up to 1.2 eV, or about 50%), and in a sixth only one of them found a minimum with the molecule whole. So a lower structure is missed in a few per cent or more. In 25 cases, 1.3 to 2 times the area moved the energy by 0.02 eV on average (1%), and 0.19 at most. On ten metallic faces two more held layers moved CO's and O's energies by 0.06 eV on average (2%), and by 0.13 at most.", "adsorption_energy_eV": {"r²SCAN+rVV10": -1.33, "rev-vdW-DF2": -1.15, "vdW-DF2": -0.6, "RPBE": -0.31}, "agreement": "The 4 functionals agree on the sign. They span 1.02 eV, or 77% of r²SCAN+rVV10's value.", "log10_of_the_desorption_rate_per_s": {"about": "Only an estimate, which takes the binding energy for the barrier. Its prefactor of 1e15 per second is assumed, and could be off by two or three powers of ten. Each 0.1 eV of error in the energy is about another, and r²SCAN+rVV10 mostly binds too strongly, so the true rate is probably higher, and may lie outside the range. A reaction may come first.", "150 °C": {"r²SCAN+rVV10": -1, "range_over_the_functionals": [-1, 11]}, "300 °C": {"r²SCAN+rVV10": 3, "range_over_the_functionals": [3, 12]}}, "in_r²SCAN+rVV10": {"geometry": {"about": "A bond here is a distance within 0.4 Å of the sum of two covalent radii, or 0.3 Å with H.", "binding": "2 of its C are each bonded to 1 Ru of the surface.", "bonds_to_the_surface": {"adsorbate C (which had bonds to 1 C and 2 H) to surface Ru": {"ang": [2.27, 2.27], "bond_index_ICOBI": [0.39, 0.39]}}, "height_of_its_lowest_C_over_the_outermost_O_ang": 1.1, "its_most_changed_bonds_free_and_adsorbed_ang": {"C–C": [[1.325, 1.396]], "C–H": [[1.083, 1.086], [1.083, 1.086], [1.084, 1.083], [1.084, 1.083]]}, "largest_move_in_the_slab_but_for_H_ang": {"Ru": 0.17}, "shortest_distance_to_its_periodic_images_ang": 8.06}, "parts_of_the_energy_eV": {"straining_the_slab": 0.2, "straining_the_adsorbate": 0.44, "joining_the_two_in_those_shapes": -1.97}, "rVV10's_term_within_the_whole_eV": -0.34, "bader_charges_e": {"net_on_the_adsorbate's_atoms": -0.07, "at_its_closest_bonds_before_and_after": {"adsorbate C (which had bonds to 1 C and 2 H)": [-0.03, -0.14], "surface Ru": [-0.01, 0.1]}}, "dipole_of_the_free_adsorbate_debye": 0.0, "work_function_clean_and_covered_eV": [5.29, 4.87], "d_band_centre_of_the_clean_site_from_the_fermi_level_eV": {"Ru": -1.64}, "vibrations": {"about": "Harmonic and unscaled. The slab is fixed. Modes against the surface are rough, and those under 100 cm⁻¹ aren't listed.", "free_per_cm": [3224, 3194, 3133, 3119, 1683, 1470, 1380, 1245, 1078, 973, 967, 831], "adsorbed_per_cm": [3206, 3185, 3094, 3091, 1513, 1444, 1235, 1222, 976, 941, 910, 826, 675, 394, 265, 163, 146], "change_of_zero_point_energy_on_adsorption_eV": 0.06}, "structure": {"about": "In Å, from the slab's nearest atom, with z along the outward normal.", "cell_ang": [[10.788, 0.0, 0.0], [-5.394, 9.343, 0.0], [0.0, 0.0, 28.0]], "adsorbate": ["C 0.59 -2.69 1.10", "C -0.11 -3.90 1.10", "H 0.08 -1.77 1.37", "H 1.66 -2.70 1.29", "H 0.43 -4.82 1.29", "H -1.16 -3.92 1.37"], "nearest_atoms_of_the_slab": ["O 0.00 0.00 0.00", "O -2.73 -4.74 0.00", "Ru 0.01 -3.16 -1.05", "O 2.72 -4.73 0.00", "Ru 1.29 -5.56 -1.13", "Ru 2.72 -3.07 -1.13", "Ru -1.27 -5.55 -1.12", "Ru 1.44 -0.86 -1.12", "Ru -1.43 -0.86 -1.12", "Ru -2.70 -3.07 -1.12", "Ru 0.01 -7.75 -1.12", "Ru 3.98 -0.87 -1.12"]}}, "as_the_other_functionals_relaxed_it": {"rev-vdW-DF2": {"lattice_longer_by_percent": 0.5, "bond_from_its_C_to_Ru_ang": 2.29}, "vdW-DF2": {"lattice_longer_by_percent": 3.6, "bond_from_its_C_to_Ru_ang": 2.58}, "RPBE": {"lattice_longer_by_percent": 1.4, "bond_from_its_C_to_Ru_ang": 2.33}}, "orbital_levels_from_the_vacuum_eV": {"about": "An empty level within 1.2 eV of the vacuum is left out.", "r²SCAN+rVV10": {"free_adsorbate": {"highest_filled": -6.95}}}, "runs_below": "They are those on the slab with its adsorbate, and any that ran out of memory. The references' had like inputs, and are left out with their warnings. The first steps were stopped after six on purpose, which the DFT code can call a failure.", "run_times": ["relaxations with a learned potential, and not DFT (74 atoms): 14 s on one shared H100.", "search for poses with the learned potential PET-MAD-S 1.6.0 and D3 (74 atoms): 604 s on 16 vCPUs (Intel Xeon).", "r²SCAN+rVV10 first steps from several poses in the DFT code, 3 runs (74 atoms): 329 to 988 s each on 8 vCPUs (AMD EPYC, Intel Xeon).", "r²SCAN+rVV10 relaxation, 4 runs (74 atoms): 204 to 390 s each on 8 vCPUs (AMD EPYC, Intel Xeon).", "r²SCAN+rVV10 forces at displaced structures, for vibrations, in the DFT code, 2 runs (74 atoms): 3,561 to 4,623 s each on 8 vCPUs (AMD EPYC, Intel Xeon).", "r²SCAN+rVV10 single point, 3 runs (74 atoms): 535 to 1,384 s each on 8 vCPUs (AMD EPYC, Intel Xeon).", "rev-vdW-DF2 relaxation (74 atoms): 106 s on 8 vCPUs (AMD EPYC).", "rev-vdW-DF2 single point (74 atoms): 155 s on 8 vCPUs (AMD EPYC).", "vdW-DF2 relaxation (74 atoms): 537 s on 8 vCPUs (Intel Xeon).", "vdW-DF2 single point (74 atoms): 174 s on 8 vCPUs (Intel Xeon).", "RPBE relaxation (74 atoms): 251 s on 8 vCPUs (Intel Xeon).", "RPBE single point (74 atoms): 129 s on 8 vCPUs (Intel Xeon)."]}